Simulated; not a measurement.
{"material": "amorphous SiO₂/largely crystalline HfO₂ with an oxide layer of 50% Cs and 50% Hg", "family": "dipole layers between amorphous silica and largely crystalline hafnia", "design": {"dopant": "Hg", "codopant": "Cs", "share": 50}, "added_cations_1e14_per_cm2": {"Cs": 3.63, "Hg": 3.63}, "method": "Learned potentials made this structure. NEP89 quenched the two films, and PET-MAD relaxed them, and then, with every mass set to 25 u, melted the middle of the stack at 5000 K, held it at 3200 K for 4.5 ps, cooled it to 1400 K in 9 ps and then to 100 K, and relaxed it. r²SCAN at 500 eV (PAW, Γ point, dipole correction) then relaxed it for up to 12 steps, towards 0.12 eV/Å. Atoms tagged 0 stayed where the potentials put them, and those tagged 2 moved as one body. The undoped stacks' and crystalline oxides' values were calculated beforehand in the DFT code, with the same PAW files. A threshold shift is the vacuum step of a blank, which is the same stack with a layer of HfO₂, less this stack's.", "check_against_measurements": "This method missed its check: for six elements, differences between mean shifts were 0.32 V off, where 0.25 was allowed and predicting no change gives 0.44. That supports a large change's direction, and not its size. The other quantities are unchecked. No measured shift was compared for Cs. No measured shift was compared for Hg.", "limits": "There is no silicon channel, gate metal or fixed charge, and the layer was put at the interface by hand. The potentials have no explicit long-range electrostatics. PET-MAD's energies favour large dipoles more than r²SCAN's do, so it probably exaggerates differences between layers. The slab's free faces can set its gap. The melt's height is fixed by an assumed volume for each oxide, which the added thickness mostly repeats.", "note": "This is one small glass. Its step scatters from glass to glass by 0.6 to 1.2 V, depending on the layer, so only the mean of many is a prediction. A state's shares are as the DFT code divides it among the atoms, and another division would give other shares.", "zero_of_the_shifts": "The blank only adds HfO₂ to HfO₂, which should shift nothing, yet its vacuum step lies 0.26 ± 0.05 V from that of the stack with no layer, for an unknown cause. So the zero of these shifts is unsure by about that much, and those from the blank were mostly more negative than the measured ones.", "threshold_shift_of_all_cells_V": {"mean": -1.656, "standard_error": 0.107, "cells": 99, "mean_from_the_stack_with_no_layer": -1.392}, "left_out_of_the_mean_because": "the gap was under 0.2 eV", "r2SCAN": {"vacuum_step_hafnia_less_silica_eV": -0.043, "slab_gap_eV": 0.026, "highest_filled_state_shares": {"O": 0.94, "Si": 0.0, "Hf": 0.03, "Cs": 0.0, "Hg": 0.03}, "lowest_empty_state_shares": {"O": 0.8, "Si": 0.01, "Hf": 0.04, "Cs": 0.0, "Hg": 0.16}, "threshold_shift_V": -1.885, "largest_force_left_eV_per_angstrom": 0.103, "dopants": {"Cs": {"effective_coordination_number": 8.15, "oxygen_bond_angstrom": 3.211, "share_of_its_oxygens_on_Si": 0.41, "share_of_its_oxygens_on_Hf": 0.76}, "Hg": {"effective_coordination_number": 2.9, "oxygen_bond_angstrom": 2.232, "share_of_its_oxygens_on_Si": 0.45, "share_of_its_oxygens_on_Hf": 0.82}}, "Si_O_Si_bridges": 43, "oxygens_on_one_Si": 10, "O_O_bonds": 0}, "structure_from_the_learned_potentials": {"cell_angstrom": [10.5, 10.5, 30.0], "elements": "O O O O Si O O Si Si Si O O Si O O O O Si Si O O O O O Si Si O Si O O O O O Si Si Si O Si Si Si Si O O O O O O Si O O O O O O O O O O Si Si Si O O Si O O Si O O O Si O O O O O Hf O O Hf O O O O Hf O O O O O O O Hf O Hf O Hf O O Hf O O Hf Hf Hf Hf O Hf Hf O O Hf O O Hf O O O O O O Hf Hf O Hf O O O O O Hf Hf Hf O O Hf O Hf O O Hf O O O O O O Cs Hg O Hg O Cs Cs Cs Hg Hg O", "tags": "10110100000110001001000101100101011111111000110110010101111011101001000121111222212212211111221112221112111221121212212121112112121222221221122211111111111111", "positions_angstrom": [[2.424, 6.662, 10.376], [8.428, 9.501, 7.545], [1.268, 2.72, 9.692], [1.55, 5.898, 14.274], [6.46, 1.243, 6.069], [7.12, 6.51, 11.625], [7.334, 5.438, 5.786], [0.918, 10.482, 6.583], [5.293, 10.36, 8.314], [8.407, 6.592, 6.244], [3.147, 2.494, 6.152], [8.598, 5.123, 13.318], [6.47, 7.851, 11.021], [2.041, 4.934, 6.122], [6.105, 4.55, 8.036], [6.341, 0.931, 7.661], [5.214, 10.387, 9.91], [0.314, 2.493, 8.396], [7.405, 8.448, 8.241], [1.878, 9.613, 10.463], [0.814, 1.424, 7.306], [8.409, 8.034, 5.414], [5.873, 8.886, 7.852], [4.565, 5.078, 10.337], [0.693, 5.272, 6.99], [5.301, 10.329, 11.524], [5.615, 1.357, 12.024], [3.574, 0.929, 6.197], [9.287, 2.164, 8.789], [5.417, 2.754, 9.784], [3.861, 0.274, 7.673], [3.913, 9.87, 12.157], [2.281, 0.068, 5.685], [0.603, 9.374, 9.465], [2.647, 6.935, 13.686], [3.24, 3.926, 18.395], [6.171, 5.239, 13.772], [0.944, 6.414, 9.785], [9.198, 1.436, 10.234], [7.174, 5.131, 12.528], [2.299, 9.68, 12.067], [7.872, 6.982, 7.736], [10.147, 10.115, 5.635], [5.003, 0.852, 5.399], [6.392, 9.185, 11.989], [0.116, 7.844, 9.878], [0.218, 3.897, 7.655], [6.424, 2.377, 11.01], [1.624, 0.405, 12.828], [9.927, 5.966, 6.219], [1.153, 6.205, 8.218], [4.933, 7.565, 10.582], [7.592, 0.254, 5.409], [1.999, 8.258, 12.869], [3.555, 4.084, 8.163], [7.634, 1.357, 10.588], [3.707, 6.301, 12.592], [6.941, 3.764, 11.651], [0.611, 3.54, 10.98], [6.264, 4.364, 6.404], [3.878, 6.386, 10.991], [9.97, 10.48, 10.011], [0.246, 5.101, 10.472], [4.898, 4.13, 9.076], [9.827, 2.534, 11.278], [6.743, 2.852, 5.954], [3.355, 4.049, 6.537], [1.514, 3.659, 12.277], [0.94, 9.397, 7.787], [4.732, 4.597, 5.849], [8.635, 9.6, 5.936], [7.456, 8.368, 9.846], [4.515, 9.609, 22.786], [0.708, 7.776, 20.205], [3.288, 7.89, 20.948], [0.463, 7.448, 16.615], [6.153, 2.555, 17.568], [7.284, 0.863, 24.545], [1.986, 9.608, 22.579], [0.744, 2.61, 24.168], [7.284, 7.866, 24.557], [2.781, 2.446, 18.898], [7.284, 4.358, 24.552], [4.84, 4.364, 24.594], [2.023, 6.338, 16.439], [4.84, 7.858, 24.596], [4.519, 2.612, 22.78], [8.468, 7.869, 20.98], [8.568, 4.545, 20.985], [5.966, 2.04, 19.664], [3.497, 4.788, 19.773], [9.074, 9.37, 15.701], [5.989, 2.61, 24.174], [9.762, 9.609, 22.788], [1.897, 9.465, 20.514], [3.323, 7.372, 15.105], [7.9, 2.765, 20.277], [4.842, 0.862, 24.596], [7.235, 6.118, 22.596], [5.987, 9.609, 24.177], [9.644, 4.712, 15.884], [0.76, 5.174, 19.934], [9.244, 0.771, 16.148], [0.739, 6.11, 24.17], [0.986, 1.499, 19.092], [7.658, 9.577, 20.249], [0.424, 0.26, 20.444], [3.401, 7.86, 23.065], [5.983, 6.111, 24.177], [8.313, 0.85, 20.887], [4.79, 1.039, 17.43], [8.648, 7.862, 23.079], [9.839, 2.644, 19.413], [7.234, 9.611, 22.592], [4.452, 0.648, 19.367], [4.518, 6.112, 22.777], [10.096, 4.364, 24.599], [2.539, 10.263, 18.796], [2.037, 7.863, 24.543], [0.3, 0.998, 17.336], [9.764, 6.114, 22.784], [2.315, 6.428, 19.923], [9.69, 6.251, 20.345], [3.308, 0.606, 21.027], [3.404, 4.361, 23.062], [5.773, 9.654, 19.684], [6.595, 3.608, 15.799], [1.99, 2.612, 22.579], [2.082, 4.52, 17.353], [2.037, 4.357, 24.536], [9.092, 7.839, 17.125], [3.406, 0.86, 23.063], [8.652, 4.362, 23.077], [10.097, 0.862, 24.597], [9.766, 2.614, 22.785], [0.742, 9.608, 24.169], [7.668, 6.857, 16.077], [8.654, 0.861, 23.074], [2.037, 0.858, 24.533], [7.5, 3.697, 18.562], [7.765, 5.095, 15.25], [1.988, 6.116, 22.584], [10.095, 7.858, 24.601], [7.239, 2.616, 22.59], [9.003, 6.363, 18.542], [7.561, 1.262, 16.931], [4.606, 3.928, 17.546], [5.826, 9.112, 16.31], [2.885, 2.069, 13.434], [2.836, 7.041, 18.103], [4.761, 3.342, 14.646], [8.4, 9.157, 18.461], [6.024, 6.242, 19.516], [2.318, 10.107, 15.928], [9.486, 8.238, 13.09], [0.17, 3.687, 14.09], [9.829, 3.959, 17.792], [9.697, 1.863, 14.633]]}, "structure_after_r2SCAN": {"cell_angstrom": [10.5, 10.5, 30.0], "elements": "O O O O Si O O Si Si Si O O Si O O O O Si Si O O O O O Si Si O Si O O O O O Si Si Si O Si Si Si Si O O O O O O Si O O O O O O O O O O Si Si Si O O Si O O Si O O O Si O O O O O Hf O O Hf O O O O Hf O O O O O O O Hf O Hf O Hf O O Hf O O Hf Hf Hf Hf O Hf Hf O O Hf O O Hf O O O O O O Hf Hf O Hf O O O O O Hf Hf Hf O O Hf O Hf O O Hf O O O O O O Cs Hg O Hg O Cs Cs Cs Hg Hg O", "tags": "10110100000110001001000101100101011111111000110110010101111011101001000121111222212212211111221112221112111221121212212121112112121222221221122211111111111111", "positions_angstrom": [[2.399, 6.65, 10.371], [8.428, 9.501, 7.545], [1.262, 2.73, 9.692], [1.329, 5.997, 14.226], [6.46, 1.243, 6.069], [7.178, 6.499, 11.444], [7.334, 5.438, 5.786], [0.918, 10.482, 6.583], [5.293, 10.36, 8.314], [8.407, 6.592, 6.244], [3.147, 2.494, 6.152], [8.557, 5.24, 13.274], [6.448, 7.856, 10.99], [2.041, 4.934, 6.122], [6.105, 4.55, 8.036], [6.341, 0.931, 7.661], [5.194, 10.381, 9.91], [0.314, 2.493, 8.396], [7.405, 8.448, 8.241], [1.899, 9.623, 10.419], [0.814, 1.424, 7.306], [8.409, 8.034, 5.414], [5.873, 8.886, 7.852], [4.544, 5.06, 10.355], [0.693, 5.272, 6.99], [5.282, 10.328, 11.52], [5.632, 1.349, 12.018], [3.574, 0.929, 6.197], [9.287, 2.164, 8.789], [5.416, 2.748, 9.777], [3.861, 0.274, 7.673], [3.893, 9.884, 12.17], [2.281, 0.068, 5.685], [0.603, 9.376, 9.453], [2.508, 6.975, 13.648], [2.981, 4.183, 18.414], [6.108, 5.376, 13.555], [0.918, 6.416, 9.78], [9.202, 1.431, 10.227], [7.194, 5.164, 12.397], [2.277, 9.71, 12.023], [7.872, 6.982, 7.736], [10.147, 10.115, 5.635], [5.003, 0.852, 5.399], [6.36, 9.169, 11.996], [0.105, 7.853, 9.872], [0.218, 3.897, 7.655], [6.437, 2.36, 10.988], [1.588, 0.441, 12.763], [9.927, 5.966, 6.219], [1.153, 6.205, 8.218], [4.898, 7.546, 10.628], [7.592, 0.254, 5.409], [1.925, 8.291, 12.805], [3.555, 4.084, 8.163], [7.634, 1.329, 10.569], [3.583, 6.28, 12.616], [6.986, 3.745, 11.609], [0.58, 3.558, 10.963], [6.264, 4.364, 6.404], [3.836, 6.363, 11.013], [9.975, 10.476, 10.007], [0.188, 5.11, 10.444], [4.898, 4.13, 9.076], [9.817, 2.536, 11.266], [6.743, 2.852, 5.954], [3.355, 4.049, 6.537], [1.502, 3.734, 12.238], [0.94, 9.397, 7.787], [4.732, 4.597, 5.849], [8.635, 9.6, 5.936], [7.432, 8.435, 9.84], [4.184, 9.925, 22.635], [0.371, 8.031, 20.177], [2.979, 8.185, 20.815], [0.231, 7.716, 16.522], [5.905, 2.858, 17.387], [6.953, 1.179, 24.395], [1.655, 9.923, 22.429], [0.413, 2.926, 24.017], [6.953, 8.181, 24.406], [2.559, 2.672, 18.828], [6.953, 4.674, 24.401], [4.51, 4.679, 24.443], [1.8, 6.589, 16.483], [4.509, 8.173, 24.446], [4.188, 2.928, 22.63], [8.108, 8.191, 20.818], [8.221, 4.871, 20.826], [5.755, 2.349, 19.465], [3.107, 4.998, 19.846], [8.995, 9.79, 15.543], [5.658, 2.926, 24.024], [9.431, 9.925, 22.638], [1.624, 9.727, 20.37], [3.128, 7.431, 15.086], [7.623, 3.041, 20.194], [4.511, 1.178, 24.446], [6.904, 6.434, 22.446], [5.656, 9.925, 24.027], [9.415, 4.906, 15.866], [0.334, 5.458, 19.706], [9.072, 1.217, 15.882], [0.408, 6.426, 24.02], [0.725, 1.761, 18.953], [7.359, 9.905, 20.085], [0.07, 0.421, 20.155], [3.07, 8.176, 22.914], [5.652, 6.427, 24.027], [8.024, 1.152, 20.772], [4.57, 1.336, 17.252], [8.317, 8.177, 22.928], [9.604, 2.897, 19.408], [6.903, 9.927, 22.442], [4.154, 0.951, 19.191], [4.187, 6.428, 22.627], [9.765, 4.68, 24.448], [2.274, 10.538, 18.634], [1.706, 8.179, 24.393], [0.038, 1.442, 17.164], [9.433, 6.429, 22.634], [1.935, 6.642, 19.983], [9.289, 6.598, 20.187], [2.988, 0.883, 20.861], [3.073, 4.677, 22.912], [5.468, 9.99, 19.572], [6.253, 4.14, 15.793], [1.66, 2.928, 22.429], [1.836, 4.735, 17.325], [1.706, 4.673, 24.386], [8.85, 8.24, 16.965], [3.075, 1.176, 22.912], [8.321, 4.678, 22.926], [9.766, 1.177, 24.446], [9.436, 2.93, 22.634], [0.411, 9.923, 24.019], [7.551, 7.275, 15.763], [8.323, 1.177, 22.924], [1.706, 1.174, 24.383], [7.383, 3.918, 18.377], [7.582, 5.425, 15.137], [1.657, 6.432, 22.433], [9.764, 8.174, 24.45], [6.908, 2.932, 22.44], [8.649, 6.744, 18.358], [7.301, 1.684, 16.474], [4.39, 4.247, 17.659], [5.728, 9.677, 15.601], [2.827, 2.123, 13.316], [2.518, 7.253, 18.156], [4.63, 3.608, 14.408], [8.097, 9.545, 18.277], [5.612, 6.614, 19.433], [2.033, 10.273, 15.836], [9.425, 8.358, 13.048], [0.184, 4.102, 14.118], [9.58, 4.327, 17.848], [9.727, 2.274, 14.379]]}, "run_times": ["melt and quench of 2 cells with the learned potential PET-MAD, 64 runs (158 atoms): 2,548 to 8,130 s each on 4 vCPUs (AMD EPYC, Intel Xeon).", "r²SCAN relaxation, 119 runs (158 atoms): 164 to 1,508 s each on 16 vCPUs (AMD EPYC, Intel Xeon).", "HSE06 single point, 3 runs (158 atoms): 474 to 675 s each on 16 vCPUs (AMD EPYC)."]}